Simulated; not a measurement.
{"formula": "Ba4Pd3Zn", "space_group": "Pmm2", "property": "Bader charges", "method": {"name": "r²SCAN, with Bader's analysis of the density", "program": "our DFT code", "known_error": "In our tests on over 100 crystals, our DFT code's and VASP's mean charges of an element differed by 0.01 e in the median, and by about 0.3 e at most, in perchlorates, where our DFT code's match a calculation with all the electrons."}, "notes": ["Sites are numbered by element in the order of the structure's list, and are given only where an element's atoms differ by 0.05 e or more.", "A Bader charge is not an oxidation state: in a salt it's usually smaller, and in an alloy it also counts how the atoms share the space.", "Our own script averages the atoms' charges, and gives any maximum of the density on a bond between two like atoms of a non-metal or metalloid to those atoms.", "Electrons between the atoms, as in an electride, count as an atom's unless the density has a maximum there."], "values": {"mean_charges_e": {"Ba": 1.11, "Pd": -1.26, "Zn": -0.68}, "charges_of_unlike_sites_e": {"Pd1": -1.22, "Pd2": -1.23, "Pd3": -1.32}, "mean_basin_volumes_Å3": {"Ba": 31.3, "Pd": 33.8, "Zn": 30.1}}, "structure": {"cell": {"a": 4.516, "b": 4.667, "c": 12.186}, "sites": [["Ba", "1a", 0, 0, 0], ["Ba", "1b", 0, 0.5, 0.2931], ["Ba", "1c", 0.5, 0, 0.5118], ["Ba", "1d", 0.5, 0.5, 0.77], ["Pd", "1a", 0, 0, 0.7122], ["Pd", "1b", 0, 0.5, 0.5684], ["Pd", "1c", 0.5, 0, 0.1911], ["Zn", "1d", 0.5, 0.5, 0.0919]], "relaxed_in": "r²SCAN", "starting_structure": "a calculated one from the Alexandria database"}, "ground_state": {"method": "r²SCAN", "program": "our DFT code", "energy_above_hull_meV_per_atom": 31, "magnetic_order": "none"}, "run_times": {"this_property": ["Our DFT code, r²SCAN single point with Bader charges (8 atoms, 336 k-points): 49 s on 4 vCPUs (AMD EPYC)."]}}